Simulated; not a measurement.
{"formula": "Nb2MnCo3", "space_group": "R-3m", "property": "electric field gradients and quadrupole couplings", "method": {"name": "r²SCAN", "program": "dft", "known_error": "In our tests on 74 crystals, none a known magnet or with a U, 83 quadrupole couplings lay typically 10% from the measured ones, but small ones can be far off, and in four salts with nearly degenerate d orbitals Fe's Mössbauer splittings were mostly 1.6 to 3 times too large."}, "notes": ["The gradients are for atoms at rest. Vzz is the tensor's principal value of largest size. A coupling is the size of eQVzz/h, for the isotope's tabulated quadrupole moment Q (Stone, IAEA, INDC(NDS)-0833, 2021).", "The remaining notes are on the crystal's structure and ground state.", "r²SCAN puts the magnetic metals Cr, Fe and Co too low in energy beside many of their compounds, so one that has been made can seem unstable, most of all where that element is among its competing phases.", "r²SCAN can give a metal moments that are too large, or that the real one lacks, and can choose the wrong order."], "caution": "Some of these results are doubtful; see the notes after them.", "structure": {"cell": {"a": 4.859, "c": 11.618}, "sites": [["Nb", "6c", 0, 0, 0.3738], ["Mn", "3a", 0, 0, 0], ["Co", "9d", 0.5, 0, 0.5]], "relaxed_in": "r²SCAN", "starting_structure": "a calculated one from the Alexandria database"}, "values": {"sites": {"Nb": {"Vzz_1e21_V_per_m2": -1.62, "asymmetry": 0.5, "isotope": "93Nb", "quadrupole_coupling_size_MHz": 12.6, "highest_NQR_line_MHz": 2.05}, "Mn": {"Vzz_1e21_V_per_m2": -2.04, "asymmetry": 0.09, "isotope": "55Mn", "quadrupole_coupling_size_MHz": 16.3, "highest_NQR_line_MHz": 4.88}, "Co": {"Vzz_1e21_V_per_m2": -3.87, "asymmetry": 0.79, "isotope": "59Co", "quadrupole_coupling_size_MHz": 39.3, "highest_NQR_line_MHz": 7.85}}}, "ground_state": {"method": "r²SCAN", "program": "dft", "energy_above_hull_meV_per_atom": 122, "magnetic_order": "antiferromagnetic", "kind_of_order_is_decided_in_this_method": false}, "notes_on_the_results": {"notes": ["By Löwdin's projections, Nb's d orbitals hold 4.46 electrons, and dxy + dx²−y² − (dxz + dyz)/2 − dz² is 0.00, with z along the axis of Vzz. These counts move charge from anions to cations, so they compare only between sites with like neighbours, and to about 0.03 electron. A positive imbalance makes Vzz more positive, but uneven p orbitals, which aren't counted, often outweigh it.", "At Mn and Co, a coarser mesh of k-points may change the gradient by up to a quarter, or by 0.04 × 10²¹ V/m² where it is small.", "The gradients are those of the magnetic state, whose order, uneven filling of the orbitals or slight distortion can give a site a gradient or an asymmetry that the structure's symmetry forbids. Where it makes a site's atoms differ, the largest is given. Vzz runs from −1.62 to +1.34 at Nb and from −3.87 to +1.53 at Co. An NQR line leaves out the hyperfine field of that order, which would split it.", "The remaining notes are on the crystal's structure and ground state.", "The magnetic order is undecided, since the lowest states are too close to rank with confidence.", "In its magnetic order, a distortion strains the crystal by up to 1.7% and shifts atoms by up to 0.05 Å, which is averaged out in the structure that is given."]}, "run_times": {"this_property": ["r²SCAN single point with electric field gradients, 2 runs (12 atoms, spin-polarised): 96 s (605 k-points) and 2.7 min (1,183 k-points) on 16 vCPUs (AMD EPYC).", "r²SCAN single point (12 atoms, 500 k-points, spin-polarised): 80 s on 16 vCPUs (AMD EPYC).", "Together these used 91 vCPU-minutes."]}}